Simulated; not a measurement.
{"formula": "Y6PuO12", "space_group": "R-3", "property": "relaxed structure and formation energy", "method": {"name": "r²SCAN+U (U = 1 eV on Pu)", "program": "dft", "known_error": "On 18 oxides and halides of Np and Pu in our tests, each left out of the fit of its elements' energies, it missed measured formation enthalpies by 0.04 eV per atom on average, but, partly against estimated enthalpies, it put some halides 0.05 to 0.27 too low."}, "notes": ["A learned potential took the relaxation's first steps, and DFT finished it. No distortion of lower symmetry was looked for, except any that an order of spins or orbitals brings, so the crystal may be unstable against one.", "The values with spin–orbit coupling rest on a further run, with no atom moved and the spins started along c. All the others leave it out.", "The hull is built from a list of measured and predicted phases of these elements, in the same method. Most of those were relaxed by a learned potential and then loosely by DFT, which in a few left the potential's cell as it was.", "The energies of the metals with a U, and of O₂, F₂ and Cl₂, each have a shift that is fitted to measured formation enthalpies.", "The density takes Pu's mass number as 244.", "A label such as O1 counts that element's sites, in the structure's order.", "The formation energy is relative to hcp Y (ferromagnetic in r²SCAN, unlike the real metal; the moments lower that metal by about 40 meV per Y atom), Pu's fitted energy and O₂'s fitted energy.", "Our list of phases has no other structure of this formula, so none was compared.", "The moments on plutonium are the spins alone, without the orbital moment, which opposes the spin and is usually as large or larger. The real moments on plutonium, and their order, may be quite different, or they may vanish.", "Plutonium has no stable isotope, so this crystal is radioactive.", "Its gap is called direct or indirect in the zone of the magnetic cell, which is twice as large as the crystal's primitive cell and folds its bands.", "The formation energy isn't corrected for spin–orbit coupling.", "In our tests on NpO₂ and PuO₂, the gap in r²SCAN+U was 0.9 to 1.4 eV too narrow (against the measured gaps in McCleskey et al., J. Appl. Phys. 113, 013515, 2013).", "r²SCAN+U can choose the wrong magnetic order, or give one to a crystal that really has none."], "caution": "Some of these results are doubtful; see the notes after them.", "structure": {"cell": {"a": 9.904, "c": 9.386}, "sites": [["Y", "18f", 0.0389, 0.252, 0.6419], ["Pu", "3a", 0, 0, 0], ["O", "18f", 0.0308, 0.2216, 0.3988], ["O", "18f", 0.0386, 0.196, 0.8875]], "relaxed_in": "r²SCAN+U (U = 1 eV on Pu)", "before_relaxation": {"source": "a calculated one from the Alexandria database", "space_group": "R-3", "cell": {"a": 9.989, "c": 9.475}, "sites": [["Y", "18f", 0.0385, 0.2519, 0.6414], ["Pu", "3a", 0, 0, 0], ["O", "18f", 0.0306, 0.2214, 0.3988], ["O", "18f", 0.0366, 0.1942, 0.8869]]}}, "values": {"formation_energy_eV_per_atom": -3.74, "energy_above_hull_meV_per_atom": 0, "band_gap_eV": 1.55, "gap_is_direct": false, "least_direct_gap_eV": 1.57, "density_g_per_cm3": 6.06, "volume_Å3_per_atom": 13.99, "magnetic_order": "antiferromagnetic", "kind_of_order_is_decided_in_this_method": false, "net_moment_μB_per_formula_unit": 0.0, "band_gap_with_spin_orbit_eV": 1.46, "dimensions_of_bonding": 3, "is_polar": false, "nearest_neighbours_Å": {"Pu–O": 2.07, "Y–O": 2.21}, "neighbours": {"Y": "7 O (6 at 2.21 to 2.37 and 1 at 2.70 Å)", "Pu": "6 O at 2.07 Å [PuO₆ octahedron, angles 84 to 96°]", "O1": "4 Y at 2.21 to 2.30 Å", "O2": "1 Pu at 2.07 Å and 3 Y (2 at 2.37 and 1 at 2.70 Å)"}, "shortest_distances_of_other_pairs_Å": {"Y–Y": 3.54, "Y–Pu": 3.67}, "lowest_mixture_of_other_formulas": [{"formula": "Y2O3", "space_group": "Ia-3", "share_of_atoms": 0.526, "formation_energy_eV_per_atom": -3.96, "structure_is_from": "the Materials Project"}, {"formula": "YPuO4", "space_group": "R-3m", "share_of_atoms": 0.316, "formation_energy_eV_per_atom": -3.532, "structure_is_from": "OQMD"}, {"formula": "Y2O2(O2)", "space_group": "C2/m", "share_of_atoms": 0.158, "formation_energy_eV_per_atom": -3.329, "structure_is_by_analogy": true}], "energy_above_that_mixture_meV_per_atom": -14}, "notes_on_the_results": {"notes": ["The lowest orders that were compared lie within 1 meV per magnetic atom of each other, so in this method the crystal would order only below about 10 K, if at all, unless other pairs of spins couple more strongly.", "Through its 7 O, Y shares edges with 8 Y and 1 Pu, and corners with 2 Y and 1 Pu. Through its 6 O, Pu shares edges with 6 Y, and corners with 6 Y.", "The relaxed crystal is itself among the listed phases, one built by analogy with a form of Y₆UO₁₂.", "The magnetic order is undecided, since the lowest states are too close to rank with confidence.", "The gap depends on the order: in r²SCAN+U and on the same k-points, another state, with a net moment of 2.0 μB per formula unit, has a gap that is 0.07 eV narrower.", "An order of the f orbitals strains the crystal by up to 0.3% and shifts atoms by up to 0.02 Å, which is averaged out in the structure that is given. Before that averaging, Pu has 6 O (2 at 2.06, 2 at 2.07 and 2 at 2.08 Å).", "Occupations of the f shells' natural orbitals, out of 1 for each spin, with U = 1 eV on Pu: Pu, majority 0.99 × 2, 0.49, 0.48, 0.34, 0.20, 0.16 and minority 0.28, 0.27, 0.25, 0.15, 0.12, 0.08, 0.00. These 5f orbitals are found without spin–orbit coupling, which would mix them, so the real states are combinations of them.", "The electrons with a U may settle in several states, and this is the lowest that a search found in this cell. The orbitals with a U have less symmetry than the starting structure, and the atoms were free to follow."]}, "run_times": {"relaxation_and_ground_state": ["The learned potential PET-OMat, first guess at the structure, which DFT may not use (19 atoms): 12 s on 4 vCPUs (AMD EPYC).", "r²SCAN+U single point, 5 runs (19 atoms): from 16 s (48 k-points, light settings) to 2.2 min (54 k-points, spin-polarised) on 4 vCPUs (Intel Xeon), summing to 6.0 min.", "r²SCAN+U single point, 17 runs (spin-polarised): from 11 s (19 atoms, 48 k-points, light settings) to 5.0 min (38 atoms, 84 k-points) on 16 vCPUs, summing to 13 min.", "r²SCAN+U search for the lowest filling of the orbitals, 2 runs (19 atoms, spin-polarised, light settings): 33 s (18 k-points) and 7.5 min (3×3×3 k-mesh) on 4 vCPUs (Intel Xeon).", "r²SCAN+U search for the lowest filling of the orbitals (38 atoms, 8 k-points, spin-polarised, light settings): 24 s on 16 vCPUs (Intel Xeon).", "r²SCAN+U relaxation, 5 runs (19 atoms, spin-polarised): from 2.4 min (168 k-points, 2 steps) to 7.5 min (48 k-points, 18 steps) on 16 vCPUs, summing to 23 min.", "r²SCAN+U single point with band energies, 3 runs (38 atoms, spin-polarised): from 64 s (12 k-points, bands at 13 k-points) to 8.7 min (84 k-points, bands at 108 k-points) on 16 vCPUs (Intel Xeon), summing to 16 min.", "r²SCAN+U+SOC single point with band energies (38 atoms, 12 k-points, bands at 13 k-points): 11 min on 16 vCPUs (Intel Xeon).", "Together these used 18 vCPU-hours."]}}